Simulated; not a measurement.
{"formula": "CaCuSn", "space_group": "P-6m2", "property": "Bader charges", "method": {"name": "r²SCAN, with Bader's analysis of the density", "program": "our DFT code", "known_error": "In our tests on over 100 crystals, our DFT code's and VASP's mean charges of an element differed by 0.01 e in the median, and by about 0.3 e at most, in perchlorates, where our DFT code's match a calculation with all the electrons."}, "notes": ["A Bader charge is not an oxidation state: in a salt it's usually smaller, and in an alloy it also counts how the atoms share the space.", "Our own script averages the atoms' charges, and gives any maximum of the density on a bond between two like atoms of a non-metal or metalloid to those atoms.", "Electrons between the atoms, as in an electride, count as an atom's unless the density has a maximum there.", "The values leave out spin–orbit coupling."], "caution": "The crystal's structure or ground state is in some doubt; see the notes after the results.", "structure": {"cell": {"a": 4.578, "c": 3.745}, "sites": [["Ca", "1a", 0, 0, 0], ["Cu", "1d", "1/3", "2/3", 0.5], ["Sn", "1f", "2/3", "1/3", 0.5]], "relaxed_in": "r²SCAN", "starting_structure": "a calculated one from the Alexandria database"}, "values": {"mean_charges_e": {"Ca": 1.38, "Cu": -0.51, "Sn": -0.87}, "mean_basin_volumes_Å3": {"Ca": 14.2, "Cu": 21.5, "Sn": 32.3}}, "ground_state": {"method": "r²SCAN", "program": "our DFT code", "energy_above_hull_meV_per_atom": 29, "magnetic_order": "none"}, "notes_on_the_results": {"notes": ["The remaining notes are on the crystal's structure and ground state.", "Another structure of this formula, one from the Materials Project in space group Imm2, lies 25 meV per atom below the crystal."]}, "run_times": {"this_property": ["Our DFT code, r²SCAN single point with Bader charges (3 atoms, 4,050 k-points): 43 s on 4 vCPUs (Intel Xeon)."]}}